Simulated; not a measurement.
{"formula": "C6H4Cl2N2NiS", "space_group": "Pmma", "property": "effective masses", "method": {"name": "r²SCAN+rVV10 without spin–orbit coupling or phonons, as the bare bands' conductivity masses, averaged over each edge's carriers at 300 K", "program": "The DFT code and BoltzTraP2 26.3.1", "known_error": "We have no test on magnets or on bands as narrow as its electrons', whose masses depend strongly on the functional, and whose real carriers often hop as small polarons."}, "notes": ["The layers lie in the ab plane.", "A carrier's mass is the harmonic mean over directions.", "The distance to the next band is the least at one k-point, among the states within 0.1 eV of the edge.", "The moments are held in their order, which a real crystal may have lost at 300 K. Another order, even of nearly the same energy, can halve or double a heavy mass.", "Values are capped at 50 mₑ. A heavier mass is only rough, and the interpolation's noise can make it far too light.", "Coordinates of k are in the reciprocal axes of the conventional cell.", "The remaining notes are on the crystal's structure and ground state.", "Without a U, the gap in r²SCAN+rVV10 of a compound with moments on an open d shell can be several times too narrow.", "r²SCAN+rVV10 can choose the wrong magnetic order, or give one to a crystal that really has none."], "caution": "Some of these results are doubtful; see the notes after them.", "structure": {"cell": {"a": 12.598, "b": 3.53, "c": 8.707}, "sites": [["Ni", "2a", 0, 0, 0], ["C", "4i", 0.1361, 0, 0.3741], ["C", "4i", 0.1929, 0, 0.2347], ["C", "4i", 0.1937, 0, 0.5074], ["N", "4i", 0.1527, 0, 0.0908], ["H", "4i", 0.0505, 0, 0.3731], ["H", "4i", 0.1525, 0, 0.6166], ["S", "2e", 0.25, 0, 0.9691], ["Cl", "4j", 0.0516, 0.5, 0.8269]], "relaxed_in": "r²SCAN+rVV10", "starting_structure": "a measured one from the Crystallography Open Database"}, "values": {"electron_mass_mₑ": 3.7, "electron_masses_by_direction_mₑ": {"along b": 1.4, "along c": 15, "along a": 21}, "electron_mass_within_layers_mₑ": 2.7, "electron_density_of_states_mass_mₑ": 5.6, "effective_density_of_conduction_states_at_300_K_per_cm3": 3.3e+20, "conduction_bottom_at": "near k = (0.22, 0.5, 0.42)", "distance_to_the_next_conduction_band_of_its_spin_eV": 0.0, "hole_mass_mₑ": 2.2, "hole_masses_by_direction_mₑ": {"along b": 0.86, "along a": 5.5, "along c": "over 50"}, "hole_mass_within_layers_mₑ": 1.5, "hole_density_of_states_mass_mₑ": 4.0, "effective_density_of_valence_states_at_300_K_per_cm3": 2e+20, "valence_top_at": "zone-boundary point k = (0, 0, 0.5)", "distance_to_the_next_valence_band_of_its_spin_eV": 0.0}, "ground_state": {"method": "r²SCAN+rVV10", "program": "dft", "energy_above_hull_meV_per_atom": 249, "magnetic_order": "antiferromagnetic"}, "notes_on_the_results": {"notes": ["Holes, whose edge lies at the zone-boundary point k = (0, 0, 0.5): 0.86 mₑ along b, 5.47 along a and 65 along c, with a harmonic mean of 2.21. Within the layers the mass runs from 0.86 mₑ along b to 5.47 along a, with a harmonic mean of 1.49. Their density-of-states mass, with all bands and valleys, is 4.01 mₑ. At the edge's own wavevector, the next band of its spin lies 0.12 eV lower. Among the states within 0.1 eV of the edge, that vertical distance falls to zero.", "HSE06 puts the conduction bottom at zone-boundary point k = (0, 0.5, 0.5), so the electrons' masses may differ from these.", "HSE06 puts the valence top at Γ, so the holes' masses may differ from these."]}, "run_times": {"this_property": ["r²SCAN+rVV10 single point with band energies, 6 runs (32 atoms, 96 k-points, spin-polarised): from 17 s (bands at 46 k-points) to 56 s (bands at 320 k-points) on 16 vCPUs (AMD EPYC), summing to 3.8 min.", "BoltzTraP2, band interpolation and Boltzmann transport (32 atoms, 10 bands, 467 irreducible k-points): 5 s on 4 vCPUs (AMD EPYC).", "Together these used 60 vCPU-minutes."]}}